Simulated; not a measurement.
{"material": "amorphous Co₇₃Zr₂₀Cr₇", "nominal_atomic_percent": {"Co": 73.0, "Cr": 7.0, "Zr": 20.0}, "how_its_cells_were_made": "The learned potential PET-OMat-S 1.0 cooled 4 melts of about 100 atoms (starting temperature 1700 to 1900 K) at 13 to 15 K/ps, with its pressure corrected to DFT's, to 45% of their starting temperature, and then to 300 K in a few ps. VASP, in r²SCAN at one k-point, with collinear spin from a ferromagnetic start, then relaxed each glass's atoms and volume at 0 K. So fast a quench leaves more disorder than a real glass has, and the composition may really crystallise or unmix.", "cell": "Number 2 of 4. One cell's values scatter about the glass's.", "atoms_in_the_cell": {"Co": 74, "Cr": 7, "Zr": 20}, "structure": {"method": "A learned potential's quench, relaxed in r²SCAN by VASP.", "cubic_cell_side_angstrom": 11.026, "positions_angstrom": {"Co": [[2.97, 6.09, 3.57], [9.39, 10.95, 5.4], [8.9, 5.64, 4.76], [2.52, 10.67, 4.97], [7.45, 4.97, 1.85], [0.74, 6.8, 9.77], [7.44, 8.49, 0.47], [7.01, 5.42, 9.16], [6.37, 3.27, 5.74], [2.82, 7.73, 10.7], [4.94, 7.05, 4.58], [0.5, 9.36, 5.02], [0.91, 3.0, 1.77], [6.0, 9.73, 2.0], [10.27, 10.24, 3.11], [9.95, 4.29, 6.43], [9.36, 5.29, 8.69], [8.11, 3.58, 3.67], [3.71, 4.63, 8.47], [9.11, 2.37, 5.35], [7.37, 1.24, 6.76], [9.78, 1.43, 7.37], [8.76, 10.46, 7.98], [1.66, 0.06, 10.03], [8.15, 3.27, 7.7], [5.21, 5.57, 2.56], [0.57, 8.07, 2.95], [7.61, 2.58, 1.47], [10.21, 3.03, 8.91], [6.7, 5.28, 4.49], [0.55, 0.73, 1.32], [5.88, 3.52, 8.27], [0.86, 7.65, 7.23], [9.66, 8.88, 6.58], [4.45, 8.43, 8.72], [5.12, 8.35, 0.16], [1.64, 10.1, 2.95], [7.34, 9.99, 6.07], [7.69, 5.3, 6.81], [6.41, 10.29, 10.5], [2.95, 10.49, 1.08], [5.15, 1.43, 9.59], [8.02, 9.7, 3.77], [5.49, 8.7, 6.72], [5.75, 9.19, 4.32], [8.9, 9.59, 10.19], [10.42, 8.52, 8.88], [4.26, 10.74, 3.38], [9.69, 6.25, 2.74], [9.45, 8.42, 1.84], [0.62, 2.61, 6.48], [10.36, 0.44, 9.66], [10.5, 3.91, 4.01], [3.87, 6.14, 0.94], [3.81, 3.54, 6.5], [3.44, 10.61, 7.67], [3.59, 3.75, 2.09], [9.61, 1.9, 2.81], [5.05, 1.68, 7.13], [4.76, 6.33, 9.74], [0.84, 2.28, 10.31], [2.94, 1.84, 0.3], [5.86, 3.34, 2.92], [8.31, 4.04, 10.54], [2.79, 6.77, 8.42], [10.9, 4.53, 10.61], [2.85, 5.79, 6.04], [4.42, 2.1, 4.38], [2.02, 9.01, 8.92], [9.69, 6.68, 6.94], [2.68, 1.54, 6.09], [4.53, 4.55, 4.57], [6.48, 6.34, 0.29], [9.57, 8.1, 4.37]], "Cr": [[6.05, 10.61, 8.16], [7.42, 7.56, 5.67], [4.86, 10.9, 5.7], [9.71, 4.13, 1.7], [3.97, 10.37, 10.06], [2.69, 1.45, 2.69], [9.78, 2.21, 0.32]], "Zr": [[5.24, 1.06, 1.29], [0.51, 9.16, 0.43], [3.57, 8.3, 2.49], [7.01, 1.08, 4.02], [7.16, 7.38, 2.82], [8.45, 10.97, 1.32], [0.72, 10.61, 7.31], [7.71, 1.53, 9.66], [1.07, 5.93, 1.73], [3.02, 8.4, 5.99], [1.02, 4.85, 7.82], [2.05, 3.75, 4.35], [2.46, 4.49, 10.64], [5.27, 6.06, 6.96], [5.5, 3.82, 11.0], [0.45, 1.16, 4.33], [7.47, 7.95, 8.54], [9.23, 6.6, 11.0], [0.5, 6.39, 4.94], [2.81, 2.05, 8.63]]}}, "density": {"method": "The volume that VASP's r²SCAN gave after the learned potential's quench.", "known_error": "Against 31 measured amorphous metals it was 3% high on average, and its root-mean-square error in a change was 9%.", "g_per_cm3": 8.11}}